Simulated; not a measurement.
{"formula": "AcScF6", "space_group": "R-3", "property": "point defect", "of": {"defect": "O on F's site"}, "method": {"name": "r²SCAN supercell at one k-point, searched from several starting structures in PBEsol, corrected for its size, and set against HSE06's band edges", "program": "VASP 6.6.1, with our DFT code for the band edges and the permittivity, and pydefect 0.10.1 for the correction", "known_error": "Twenty-four acceptors' levels were 0.26 eV from measured ones on average, and mostly too deep; formation energies were 0.5 eV off for Schottky and Frenkel pairs, nearly all in halides, and a like calculation of neutral oxygen vacancies was 0.8 eV off."}, "notes": ["Charges from +3 to −1 were calculated, in a supercell of 48 atoms whose images lie 10.6 Å apart. There, at one mean-value k-point, away from Γ, VASP relaxed 18 defect structures with PBEsol, and then, with r²SCAN, the best at each charge that the defect held. A relaxation stops, often at its first step in the second functional, once it is predicted to gain under 4 meV more in the first or 8 meV in the second, and that gain is counted. One that runs out of steps may have up to 50 meV left. The size correction (after Kumagai and Oba) uses a static permittivity of 6.7 to 7.2 by axis.", "The band edges are HSE06's, by our DFT code, 9.0 eV apart. Aligned by the mean electrostatic potential, HSE06's valence-band top lies 1.04 eV below r²SCAN's, and its conduction-band bottom 0.19 eV above r²SCAN's, whose gap is 7.80 eV with the supercell's settings. These values leave out spin–orbit coupling, which narrows the ground state's gap by 0.09 eV. Unless it is said below, a deep level stays put while those edges move, so its depth changes by that edge's shift.", "Only the nearest neighbours are listed, so longer bonds may be left out.", "The remaining notes are on the crystal's structure and ground state.", "The gap of a halide in r²SCAN is typically 25 to 35% too narrow, by our tests."], "caution": "Some of these results are doubtful; see the notes after them.", "values": {"stable_charges": null, "transition_levels": null, "formation_energy_with_fermi_level_at_valence_band_top_eV": null, "formation_energy_with_fermi_level_in_mid_gap_eV": null}, "structure": {"cell": {"a": 6.074, "c": 15.434}, "sites": [["Sc", "3a", 0, 0, 0], ["Ac", "3b", 0, 0, 0.5], ["F", "18f", 0.0327, 0.4415, 0.7424]], "relaxed_in": "r²SCAN", "starting_structure": "a calculated one from the Alexandria database"}, "ground_state": {"method": "r²SCAN", "program": "our DFT code", "energy_above_hull_meV_per_atom": 115, "magnetic_order": "none"}, "notes_on_the_results": {"notes": ["The defect's levels aren't settled, since at a charge of +3 and +2 the whole cell rearranged. Started from the same rearrangement, the perfect supercell gains nothing that matters in PBEsol, so the rearrangement is the defect's own, and reaches too far for this cell.", "The study goes on without counting those runs of the defect, so none of the numbers below is settled. That leaves no calculated state at a charge of +3 and +2, though one there may be stable. It may lie far lower, so any formation energy below may be far too high, and any charge beyond those that were calculated is a guess. As the Fermi level rises through the gap, the defect's charge goes from +1 to 0, then −1. (+1/0) lies 2.14 eV above the valence-band top and 6.90 eV below the conduction-band bottom. (0/−1) lies 4.35 eV above the valence-band top and 4.68 eV below the conduction-band bottom. A missing state could only deepen the acceptor level.", "At a charge of −1, it has 1 Sc at 1.88 Å and 1 Ac at 2.27 Å, where F had 1 Sc at 2.02 Å and 1 Ac at 2.42 Å. At a charge of 0, with one unpaired electron and 93% of the atoms' spin on one O, it has 1 Sc at 2.09 Å and 1 Ac at 2.54 Å, where F had 1 Sc at 2.02 Å and 1 Ac at 2.42 Å. At a charge of +1, it has 1 F at 1.49 Å and 1 Sc at 2.13 Å, where F had 1 Sc at 2.02 Å and 1 Ac at 2.42 Å (of which 1 Ac is now 2.69 Å away), and lies 0.7 Å off the site, and one F atom has moved 1.0 Å towards the defect's site.", "Formation energy, not settled: 1.94 eV with the Fermi level in mid-gap (−0.03 eV at the valence-band top and −2.57 eV at the conduction-band bottom), under the conditions of growth that favour the defect most, with chemical potentials, counted from the elements at 0 K, of −1.10 eV for O and −2.95 eV for F, in equilibrium with O₂ gas at 1000 K and 1 bar, solid ScF₃ from the Materials Project and solid ScOF from the Materials Project. Where the energy is below zero, the defect would form until it had moved the Fermi level. These energies put the crystal 115 meV per atom above its competing phases of other formulas, so it is taken as level with them, which narrows the chemical potentials' range or fixes them.", "At a charge of 0 the defect can capture an electron from the conduction-band bottom, which frees 4.68 eV. Its luminescence isn't settled, since its levels aren't, so these numbers are only for information. The atoms then move, by 6.3 amu^½ Å in mass-weighted distance, and give 2.18 eV to phonons, so the emission peaks at 2.50 eV. Of that relaxation, 0.71 eV is the correction for the cell's size, mostly for the ions' polarisation beyond it. The motion and its forces are only those within the cell. By the forces that set off that motion, the phonons' mean energy is 41 meV, and so the Huang–Rhys factor is 53. That makes the band 0.71 eV wide at half its height in the cold, and 0.87 eV at 300 K. The two states' parabolas cross 0.72 eV up, which is the classical barrier to capture without light. Any error in HSE06's gap passes into these energies.", "At a charge of +3 and +2 at least one starting structure didn't settle, or rearranged the whole cell, and is left out.", "These further numbers aren't settled. States at a charge of +3 and +2 aren't counted, since the whole cell rearranged. If they are counted, then by r²SCAN's own states, at +3, +2, +1, 0 and −1, (+3/+2) lies 0.24 eV above the valence-band top, and (+2/+1) lies 1.54 eV above the valence-band top."]}, "run_times": {"this_property": ["Our DFT code, r²SCAN single point (8 atoms, 4×4×4 k-mesh): 4 s on 4 vCPUs (AMD EPYC).", "Our DFT code, HSE06 single point with band energies (8 atoms, 3×3×3 k-mesh, bands at 4 k-points): 77 s on 16 vCPUs (Intel Xeon).", "Our DFT code, r²SCAN single point with band energies (8 atoms, 5×5×5 k-mesh, bands at 4 k-points): 10 s on 4 vCPUs (AMD EPYC).", "Our DFT code, r²SCAN DFPT Γ-point phonons, permittivity and Born charges with their ground state (8 atoms, 4×4×4 k-mesh): 92 s on 16 vCPUs (Intel Xeon).", "pydefect, finite-size charge corrections, 22 runs: 1 to 3 s each on 4 vCPUs, summing to 47 s.", "Its runs, timed or not, include those on the perfect crystal, and any on an element, but not those behind its hull of competing phases."]}}